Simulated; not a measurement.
{"formula": "K3PbCd2F9", "space_group": "P-3m1", "property": "electric field gradients and quadrupole couplings", "method": {"name": "r²SCAN", "program": "dft", "known_error": "In our tests on 74 crystals, 83 quadrupole couplings of various elements lay typically 10% from the measured ones, and within 25% four times in five, though small ones can be far off."}, "notes": ["The gradients are for atoms at rest. Vzz is the tensor's principal value of largest size. A coupling is the size of eQVzz/h, for the isotope's tabulated quadrupole moment Q (Stone, IAEA, INDC(NDS)-0833, 2021). A site's number counts its element's sites in the structure's order.", "Spin–orbit coupling is left out, which can move the gradients at and beside Pb. In our tests it moved some heavy elements' by next to nothing, and Bi's in Bi₂Se₃ by over half.", "We haven't compared a gradient at Pb with measurement, so the known error doesn't cover it.", "The remaining notes are on the crystal's structure and ground state.", "Without spin–orbit coupling, the gap in r²SCAN of a halide of Tl or Pb is typically about 10% too narrow.", "With spin–orbit coupling a gap in r²SCAN is usually too narrow, so it needn't be nearer the real one than the gap without."], "values": {"sites": {"K1": {"Vzz_1e21_V_per_m2": -0.88, "asymmetry": 0.0, "Vzz_axis": "along c", "isotope": "39K", "quadrupole_coupling_size_MHz": 1.28, "highest_NQR_line_MHz": 0.639}, "K2": {"Vzz_1e21_V_per_m2": 0.45, "asymmetry": 0.0, "Vzz_axis": "along c", "isotope": "39K", "quadrupole_coupling_size_MHz": 0.65, "highest_NQR_line_MHz": 0.325}, "Pb": {"Vzz_1e21_V_per_m2": -15.5, "asymmetry": 0.0}, "Cd": {"Vzz_1e21_V_per_m2": 1.62, "asymmetry": 0.0}, "F1": {"Vzz_1e21_V_per_m2": 7.06, "asymmetry": 0.04}, "F2": {"Vzz_1e21_V_per_m2": 5.76, "asymmetry": 0.15}}}, "structure": {"cell": {"a": 6.235, "c": 8.236}, "sites": [["K", "1a", 0, 0, 0], ["K", "2d", "1/3", "2/3", 0.2591], ["Pb", "1b", 0, 0, 0.5], ["Cd", "2d", "1/3", "2/3", 0.8384], ["F", "3e", 0.5, 0, 0], ["F", "6i", 0.1624, 0.8376, 0.6987]], "relaxed_in": "r²SCAN", "starting_structure": "a calculated one from the Alexandria database"}, "ground_state": {"method": "r²SCAN", "program": "dft", "energy_above_hull_meV_per_atom": 53, "magnetic_order": "none"}, "run_times": {"this_property": ["r²SCAN single point with electric field gradients (15 atoms, 144 k-points): 24 s on 4 vCPUs (Intel Xeon)."]}}